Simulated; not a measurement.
{"formula": "NiAsF", "space_group": "P2_1", "property": "effective masses", "method": {"name": "r²SCAN without spin–orbit coupling or phonons, as the bare bands' conductivity masses, averaged over each edge's carriers at 300 K", "program": "The DFT code and BoltzTraP2 26.3.1", "known_error": "We have no test on magnets, whose masses depend strongly on the functional."}, "notes": ["A carrier's mass is the harmonic mean over directions.", "The distance to the next band is the least at one k-point, among the states within 0.1 eV of the edge.", "The moments are held in their order, which a real crystal may have lost at 300 K. Another order, even of nearly the same energy, can halve or double a heavy mass.", "The remaining notes are on the crystal's structure and ground state.", "r²SCAN can choose the wrong magnetic order, or give one to a crystal that really has none."], "caution": "Some of these results are doubtful; see the notes after them.", "structure": {"cell": {"a": 3.45, "b": 4.258, "c": 5.875, "beta": 93.43}, "sites": [["Ni", "2a", 0.2276, 0, 0.2961], ["As", "2a", 0.298, 0.699, 0.9623], ["F", "2a", 0.2489, 0.3188, 0.5391]], "relaxed_in": "r²SCAN", "starting_structure": "a calculated one from the Open Quantum Materials Database"}, "values": {"electron_mass_mₑ": 1.8, "electron_masses_by_direction_mₑ": {"along b": 0.93, "at 11° from the normal to the bc plane": 2.5, "at 11° from c": 5.9}, "electron_density_of_states_mass_mₑ": 3.3, "effective_density_of_conduction_states_at_300_K_per_cm3": 1.5e+20, "distance_to_the_next_conduction_band_of_its_spin_eV": 0.29, "hole_mass_mₑ": 0.96, "hole_masses_by_direction_mₑ": {"at 4° from the normal to the bc plane": 0.6, "along b": 0.91, "at 4° from c": 2.7}, "hole_density_of_states_mass_mₑ": 2.4, "effective_density_of_valence_states_at_300_K_per_cm3": 9.2e+19, "distance_to_the_next_valence_band_of_its_spin_eV": 0.0}, "ground_state": {"method": "r²SCAN", "program": "dft", "energy_above_hull_meV_per_atom": 349, "magnetic_order": "antiferromagnetic"}, "notes_on_the_results": {"notes": ["The gap of these bands, 0.40 eV, is well under HSE06's, 0.69, but HSE06 can overstate the gaps of such compounds, so either may be the nearer.", "The real crystal may be a metal, without these band edges.", "The magnetic cell is twice as large as the crystal's primitive cell. That folds the bands, so the next band can be the same one, brought from another wavevector.", "The remaining notes are on the crystal's structure and ground state.", "The crystal's relaxation began in space group Pmn2_1 with 6 atoms in the primitive cell, and didn't keep that symmetry.", "Against the structure on which the magnetic orders were first compared, the lowest one's relaxation strains the crystal by up to 5.2% and shifts atoms by up to 0.16 Å.", "Without a U, the gap in r²SCAN of a compound with moments on an open d shell can be several times too narrow."]}, "run_times": {"this_property": ["r²SCAN single point with band energies, 6 runs (12 atoms, 252 k-points, spin-polarised): from 17 s (bands at 1 k-point) to 56 s (bands at 320 k-points) on 16 vCPUs (AMD EPYC), summing to 3.8 min.", "BoltzTraP2, band interpolation and Boltzmann transport (12 atoms, 8 bands, 611 irreducible k-points): 13 s on 4 vCPUs (AMD EPYC).", "Together these used 61 vCPU-minutes."]}}